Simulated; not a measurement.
{"formula": "MnFeAs", "space_group": "P4/nmm", "property": "shifts of the vibrations at Γ with pressure", "method": {"name": "harmonic modes at Γ, from force constants by displacements in r²SCAN, in cells with 2% less and more volume, with the shape and atoms relaxed, in the same magnetic order", "program": "The DFT code, with our own scripts for the modes and their slopes", "known_error": "In our only test on a metal, Sb, the slope was nearly twice the measured one, while in 14 insulators without moments, half of 62 measured slopes, all under 10 cm⁻¹ per GPa, were met within 0.4."}, "notes": ["A Grüneisen parameter is −d ln ν/d ln V, and a slope is that times the frequency over the bulk modulus, both at zero pressure and 0 K.", "In our tests, two codes' Grüneisen parameters differed by up to 0.15 for lines above 170 cm⁻¹, and mostly by up to 0.4 for those from 90 to 150, and none under 90 was compared. For a line near 90 cm⁻¹ that pressure softens fast, they were −5.9 and −4.4.", "In our tests on 20 non-magnetic metals in r²SCAN, 1.5 times the k-points along each axis changed the highest line's Grüneisen parameter by 3% or less in 18, and by 10 and 14% in the other two.", "The magnetic order lowers the symmetry, and so splits some lines. Their means are given.", "The k-points can move a metal's low modes far: in our tests a denser mesh raised one by half in one metal, and made a large imaginary one real in another.", "The remaining notes are on the crystal's structure and ground state.", "r²SCAN puts the magnetic metals Cr, Fe and Co too low in energy beside many of their compounds, so one that has been made can seem unstable, most of all where that element is among its competing phases.", "A non-collinear magnetic order, of which none was calculated, may be lower.", "In square sheets of Fe in tetrahedra, r²SCAN gives moments that are too large, and often a gap. Real crystals with such sheets are mostly metals, with smaller moments or, as in FeSe and LiFeAs, no magnetic order.", "r²SCAN can give a metal moments that are too large, or that the real one lacks, and can choose the wrong order.", "r²SCAN's large moments on Mn made several metals' volumes over 5% too large in our tests."], "caution": "Some of these results are doubtful; see the notes after them.", "structure": {"origin_choice": 2, "cell": {"a": 3.693, "c": 6.435}, "sites": [["Mn", "2c", 0.25, 0.25, 0.3435], ["Fe", "2a", 0.75, 0.25, 0], ["As", "2c", 0.25, 0.25, 0.7325]], "relaxed_in": "r²SCAN", "starting_structure": "a calculated one from the Materials Project"}, "values": {"highest_mode_slope_cm-1_per_GPa": 3.9, "highest_mode_gruneisen_parameter": 1.42, "least_gruneisen_parameter_of_modes_from_50_cm-1": 0.79, "modes": [{"frequency_cm-1": 92, "symmetry": "Eg", "allowed_in": "Raman", "gruneisen_parameter": 1.5, "slope_cm-1_per_GPa": 1.4, "kinetic_energy_and_motion": "Mn 51%, As 45%"}, {"frequency_cm-1": 138, "symmetry": "Eu", "allowed_in": "infrared", "gruneisen_parameter": 1.9, "slope_cm-1_per_GPa": 2.7, "kinetic_energy_and_motion": "Fe 55%, Mn 45%"}, {"frequency_cm-1": 157, "symmetry": "A1g", "allowed_in": "Raman", "gruneisen_parameter": 1.4, "slope_cm-1_per_GPa": 2.4, "kinetic_energy_and_motion": "Mn 72%, As 28%"}, {"frequency_cm-1": 187, "symmetry": "Eg", "allowed_in": "Raman", "gruneisen_parameter": 2.34, "slope_cm-1_per_GPa": 4.6, "kinetic_energy_and_motion": "Mn 43%, As 29%, Fe 28%; stretches Mn–As"}, {"frequency_cm-1": 211, "symmetry": "Eu", "allowed_in": "infrared", "gruneisen_parameter": 1.77, "slope_cm-1_per_GPa": 4.0, "kinetic_energy_and_motion": "As 59%, Mn 26%; stretches Mn–As"}, {"frequency_cm-1": 217, "symmetry": "B1g", "allowed_in": "Raman", "gruneisen_parameter": 0.79, "slope_cm-1_per_GPa": 1.8, "kinetic_energy_and_motion": "Fe 100%; stretches Fe–As"}, {"frequency_cm-1": 218, "symmetry": "A2u", "allowed_in": "infrared", "gruneisen_parameter": 1.76, "slope_cm-1_per_GPa": 4.0, "kinetic_energy_and_motion": "Mn 68%, Fe 24%"}, {"frequency_cm-1": 229, "symmetry": "A1g", "allowed_in": "Raman", "gruneisen_parameter": 1.63, "slope_cm-1_per_GPa": 4.0, "kinetic_energy_and_motion": "As 72%, Mn 28%; stretches Mn–As and Fe–As"}, {"frequency_cm-1": 248, "symmetry": "Eg", "allowed_in": "Raman", "gruneisen_parameter": 1.96, "slope_cm-1_per_GPa": 5.1, "kinetic_energy_and_motion": "Fe 68%, As 26%; stretches Fe–As"}, {"frequency_cm-1": 262, "symmetry": "A2u", "allowed_in": "infrared", "gruneisen_parameter": 1.42, "slope_cm-1_per_GPa": 3.9, "kinetic_energy_and_motion": "As 52%, Fe 46%; stretches Fe–As"}], "bulk_modulus_GPa": 95, "percent_change_of_axes_for_1_percent_of_volume": {"a": 0.37, "c": 0.25}}, "ground_state": {"method": "r²SCAN", "program": "dft", "energy_above_hull_meV_per_atom": 4, "magnetic_order": "ferrimagnetic", "kind_of_order_is_decided_in_this_method": false}, "notes_on_the_results": {"notes": ["If it's really a metal, free electrons largely hide the infrared lines.", "A separate calculation of its harmonic spectrum, by frozen waves, found no imaginary mode at its own wavevectors.", "The remaining notes are on the crystal's structure and ground state.", "The magnetic order is undecided, since the lowest states are too close to rank with confidence.", "In its magnetic order, a distortion shifts atoms by up to 0.02 Å, which is averaged out in the structure that is given."]}, "run_times": {"this_property": ["r²SCAN relaxation in a fixed cell, 5 runs (6 atoms, 968 k-points, spin-polarised): from 15 s (2 steps) to 25 s (4 steps) on 16 vCPUs, summing to 1.7 min.", "r²SCAN finite-difference Γ-point phonons with their ground state, 3 runs (6 atoms, 968 k-points, spin-polarised): 4.4 to 8.8 min each on 16 vCPUs, summing to 18 min.", "Together these used 5.2 vCPU-hours."]}}